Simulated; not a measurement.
{"formula": "C18H14N2", "space_group": "Pc", "property": "refractive index and optical absorption", "method": {"name": "r²SCAN+rVV10 by independent particles, moved to HSE06's gap, without excitons, local fields, phonons or spin–orbit coupling", "program": "dft", "known_error": "In our tests on three crystals of molecules or rare-gas atoms the refractive index was 6 to 9% too high, partly because their relaxed cells are denser than the measured ones."}, "notes": ["Local fields, which are strong in a molecule or a molecular ion, would lower the index most along its bonds, and can halve the birefringence.", "The onsets rest on HSE06's gap, which is too narrow in such crystals, and leave out excitons, which lower a real edge and so take back much of that error, or reverse it. In our two tests, that gap lay 0.3 and 0.4 eV above the measured edge of absorption.", "Coordinates of k are in the reciprocal axes of the conventional cell.", "The remaining notes are on the crystal's structure and ground state.", "In a crystal of molecules, the gap in r²SCAN+rVV10 was typically 35 to 45% narrower than by G₀W₀ in our tests."], "values": {"refractive_index_at_long_wavelengths": 1.85, "electronic_permittivity": 3.42, "refractive_index_at_589_nm": 1.92, "refractive_index_at_589_nm_by_polarisation": {"at 50° from a": 1.76, "at 30° from c": 1.99, "along b": 2.01}, "birefringence_at_long_wavelengths": 0.215, "birefringence_at_589_nm": 0.253, "abbe_number": 15, "onset_of_direct_absorption_at_1_per_μm_eV": 3.92, "onset_above_band_gap_eV": 0.11, "onset_of_direct_absorption_at_10_per_μm_eV": 3.93, "direct_absorption_at_589_nm_per_μm": 0, "efficiency_of_an_ideal_solar_cell_0.5_μm_thick_by_direct_absorption_percent": 0.1}, "structure": {"cell": {"a": 8.033, "b": 9.118, "c": 9.505, "beta": 110.5}, "sites": [["C", "2a", 0, 0.0167, 0], ["C", "2a", 0.0643, 0.3856, 0.9309], ["C", "2a", 0.1061, 0.149, 0.07], ["C", "2a", 0.1071, 0.4881, 0.838], ["C", "2a", 0.146, 0.2508, 0.9617], ["C", "2a", 0.2293, 0.4531, 0.7726], ["C", "2a", 0.2724, 0.2115, 0.8942], ["C", "2a", 0.3123, 0.3139, 0.7966], ["C", "2a", 0.359, 0.0739, 0.9185], ["C", "2a", 0.4352, 0.2739, 0.7269], ["C", "2a", 0.4786, 0.0387, 0.85], ["C", "2a", 0.5175, 0.1395, 0.7533], ["C", "2a", 0.6528, 0.3466, 0.2406], ["C", "2a", 0.6668, 0.3918, 0.3855], ["C", "2a", 0.7414, 0.2232, 0.2174], ["C", "2a", 0.7677, 0.3139, 0.5124], ["C", "2a", 0.8445, 0.1444, 0.3437], ["C", "2a", 0.8542, 0.1895, 0.4887], ["H", "2a", 0.0336, 0.2089, 0.1303], ["H", "2a", 0.0421, 0.4058, 0.3193], ["H", "2a", 0.2294, 0.112, 0.1567], ["H", "2a", 0.2638, 0.4691, 0.201], ["H", "2a", 0.3299, -0.0057, 0.9912], ["H", "2a", 0.4621, 0.3513, 0.6507], ["H", "2a", 0.5422, 0.0679, 0.3694], ["H", "2a", 0.5695, 0.4084, 0.1441], ["H", "2a", 0.6119, 0.1098, 0.6999], ["H", "2a", 0.597, 0.4896, 0.3986], ["H", "2a", 0.7264, 0.1875, 0.1047], ["H", "2a", 0.7786, 0.3486, 0.6245], ["H", "2a", 0.9653, 0.0664, 0.6963], ["H", "2a", 0.9676, 0.4156, 0.9821], ["N", "2a", 0.9391, 0.0154, 0.3554], ["N", "2a", 0.9549, 0.0847, 0.585]], "relaxed_in": "r²SCAN+rVV10", "starting_structure": "a measured one from the Crystallography Open Database"}, "ground_state": {"method": "r²SCAN+rVV10", "program": "dft", "energy_above_hull_meV_per_atom": 149, "magnetic_order": "none"}, "notes_on_the_results": {"notes": ["Every transition is moved up by 0.68 eV, which makes the least direct gap 3.92 eV, as in HSE06. The band gap in HSE06 is 3.80 eV, and without phonons nothing is absorbed between the two.", "The transition across r²SCAN+rVV10's least direct gap, at a point near k = (0.07, 0.21, 0.02), is weak: its Kane energy 2|p|²/m is 0.57 eV, as a mean over polarisations. The first transition at that point whose mean Kane energy is 1 eV or more lies 0.96 eV higher. But absorption is strong just above that gap, so the transition across the least direct gap doesn't describe the edge.", "Some polarisation reaches 1 per μm at 3.92 eV, and at 4.13 eV all of them do, a spread of 0.22 eV. The first polarisation lies along b and the last at 44° from a, 90° apart.", "Up to 11 eV, the mean ε₂, smoothed by 0.1 eV, has 6 peaks, of which the lowest in energy and the most prominent are 2.2 at 4.1 eV, 11 at 5.1 eV, 4.8 at 6.0 eV and 1.6 at 7.6 eV.", "The remaining notes are on the crystal's structure and ground state.", "Its volume ends 6% smaller than in the measured structure from which it began. The calculation leaves out thermal and zero-point expansion."]}, "run_times": {"this_property": ["HSE06 single point with band energies (68 atoms, 12 k-points, bands at 7 k-points): 25 s on 32 vCPUs (AMD EPYC).", "r²SCAN+rVV10 single point with independent-particle optics (68 atoms, 24 k-points, 257 bands, k·p interpolation between the k-points): 56 s on 16 vCPUs (AMD EPYC).", "r²SCAN+rVV10 single point with independent-particle optics (68 atoms, 24 k-points, 1 k-point for the optics, 94 empty bands): 35 s on 16 vCPUs (AMD EPYC).", "Together these used 38 vCPU-minutes."]}}